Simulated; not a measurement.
{"material": "amorphous Hf₆₈Ta₂₀Si₁₂ oxide", "family": "amorphous high-κ oxides", "design": {"base": "Hf", "second": "Ta", "second_percent": 20, "third": "Si", "third_percent": 12, "fourth": null, "fourth_percent": 0, "nitrogen": 0}, "nominal_atomic_percent": {"Hf": 21.94, "O": 67.74, "Si": 3.87, "Ta": 6.45}, "method": "One cell of this glass, which learned potentials quenched from the melt and DFT then relaxed. One cell's values scatter about the glass's. Springs kept the hot anions from pairing. So fast a quench leaves more disorder than a real glass has, and the composition may really crystallise or unmix. VASP then calculated the cells in r²SCAN+rVV10 at one k-point, without spin. A cell counts as relaxed if no force is over 0.15 eV/Å. A learned potential proposes how the ions follow a strain or a field, and directions in which it slides are pinned. That can leave one cell's modulus a fifth too high. The moduli are Voigt's averages, an upper bound. Neighbours are counted within 1.32 times the cation's usual distance to its three nearest anions, and their means are over the cations. The mean bond length averages each kind of bond's median. The formation energy is from the elements' crystals and molecules, whose runs had their own cutoff and k-meshes, with no correction. The electrons' responses are plain r²SCAN's. The spectrum is of independent electrons on a finer mesh, with the empty bands raised by HSE06's shift. Tauc's line is fitted where α is 30,000 to 200,000 per cm, and no gap is given where it ends well below the cells' lowest transitions. The index is at 633 nm, from ε∞ in a finite field, with that spectrum's dispersion.", "check_against_measurements": {"summary": "Against measurements on dense films and bulk glasses of oxides and oxynitrides, this method's mean error, and its root-mean-square error in a change, were: density 1% low and 5% (45 cases); Young's modulus 18% low and 21% (29 cases); index 1% high and 3% (34 cases); dielectric constant κ 3% low and 37% (76 cases); Tauc gap 13% low and 23% (31 cases, and 1 with no value). Over amorphous materials of all sorts, they were 1% high and 2% for 50 bond lengths, and 1% high and 13% for 53 coordination numbers. No formation energy or thermal conductivity was compared.", "properties": {"density": {"bar": "met", "least_change_taken_as_resolved": "12%"}, "Young's modulus": {"bar": "missed, with an error in a change of 21% (23% among films), against a bar of 11% and 64% for predicting no change", "least_change_taken_as_resolved": "26%"}, "refractive index": {"bar": "missed, with an error in a change of 4.1% among films, against a bar of 3.5% and 19% for predicting no change", "least_change_taken_as_resolved": "7%"}, "dielectric constant κ": {"bar": "missed, with an error in a change of 37% (45% among films), against a bar of 15% and 90% for predicting no change", "least_change_taken_as_resolved": "57%"}, "Tauc gap": {"bar": "missed, with an error in a change of 23%, against a bar of 9% and 39% for predicting no change", "least_change_taken_as_resolved": "26%"}, "mean bond length": {"bar": "missed, with an error in a change of 2.7% among films, against a bar of 2% and 22% for predicting no change", "least_change_taken_as_resolved": "4%"}, "mean coordination number": {"bar": "missed, with an error in a change of 13% (15% among films), against a bar of 10% and 69% for predicting no change", "least_change_taken_as_resolved": "17%"}}}, "atoms_in_the_cell": {"Hf": 22, "O": 70, "Si": 3, "Ta": 8}, "density_g_per_cm3": 7.498, "youngs_modulus_gpa": 82.206, "mean_coordination": 5.697, "mean_bond_length_angstrom": 2.028, "formation_energy_ev_per_atom": -3.449, "static_dielectric_constant": 11.938, "refractive_index": 1.938, "tauc_gap_ev": 5.229, "bulk_modulus_gpa": 66.124, "shear_modulus_gpa": 31.794, "electronic_dielectric_constant": 3.645, "hse06_gap_between_levels_at_gamma_ev": 4.73, "failures": [], "structure_from_the_learned_potential": {"cubic_cell_side_angstrom": 11.367, "positions_angstrom": {"Hf": [[7.954, 6.127, 8.57], [5.776, 8.466, 2.424], [8.931, 0.754, 5.48], [3.023, 1.022, 9.695], [8.787, 3.065, 8.189], [5.991, 2.674, 9.74], [9.074, 8.929, 6.855], [2.805, 4.425, 10.034], [10.844, 5.928, 6.546], [9.232, 8.48, 3.817], [3.339, 5.572, 1.836], [0.113, 2.691, 4.666], [1.234, 2.531, 1.197], [8.036, 10.945, 9.212], [10.437, 8.039, 9.972], [0.316, 10.228, 4.985], [5.253, 5.028, 4.379], [5.011, 5.031, 7.536], [8.549, 7.002, 0.902], [6.087, 7.769, 5.865], [1.426, 10.339, 0.377], [8.532, 3.95, 5.175]], "O": [[6.826, 4.102, 8.329], [8.995, 4.877, 7.029], [10.084, 6.997, 2.51], [6.249, 10.442, 2.162], [9.264, 9.363, 8.899], [0.387, 4.446, 7.595], [4.264, 7.001, 6.781], [6.522, 3.569, 11.339], [4.682, 1.469, 10.583], [4.088, 5.587, 11.098], [8.834, 11.308, 10.988], [2.619, 10.131, 1.923], [10.008, 7.03, 8.122], [7.18, 1.735, 2.022], [2.21, 10.238, 4.551], [1.417, 2.503, 6.155], [9.908, 7.465, 5.47], [3.424, 5.372, 3.731], [7.641, 8.716, 5.11], [10.592, 4.581, 4.996], [9.551, 8.913, 0.441], [2.638, 3.798, 0.692], [1.232, 2.523, 3.099], [4.16, 0.335, 8.157], [0.824, 8.333, 0.544], [8.078, 5.082, 1.453], [11.193, 9.089, 3.374], [7.645, 1.633, 9.098], [4.22, 8.358, 9.624], [8.785, 10.793, 2.231], [1.22, 0.545, 8.231], [7.773, 8.003, 2.529], [4.284, 7.394, 1.366], [0.904, 5.03, 10.118], [1.898, 0.992, 0.133], [5.404, 9.467, 6.811], [10.565, 2.838, 9.368], [7.074, 4.083, 3.837], [7.477, 0.386, 4.229], [0.017, 9.662, 6.948], [7.495, 7.775, 7.439], [2.622, 10.393, 9.955], [5.986, 6.316, 9.298], [10.263, 2.077, 6.988], [6.233, 10.226, 9.4], [10.372, 6.282, 11.311], [4.501, 4.069, 5.965], [5.2, 4.393, 2.221], [5.758, 6.975, 3.964], [8.453, 7.187, 10.185], [8.915, 4.604, 9.688], [3.074, 5.735, 8.515], [6.463, 5.726, 6.136], [9.441, 2.451, 4.241], [2.791, 9.276, 7.538], [1.957, 2.71, 9.299], [4.383, 3.608, 8.958], [4.426, 9.167, 3.717], [11.088, 11.055, 1.103], [1.335, 5.829, 1.829], [1.096, 7.921, 8.886], [10.85, 3.343, 0.735], [2.116, 7.936, 3.207], [7.904, 2.478, 6.33], [1.322, 6.82, 6.301], [8.418, 10.991, 7.176], [11.073, 0.703, 4.874], [0.084, 9.955, 10.011], [6.549, 7.752, 0.416], [9.59, 10.101, 5.111]], "Si": [[2.893, 9.395, 3.356], [7.335, 0.176, 2.63], [9.576, 10.535, 0.816]], "Ta": [[6.891, 3.656, 1.809], [2.501, 7.309, 7.597], [10.603, 4.469, 10.638], [5.098, 7.163, 10.742], [0.566, 7.487, 2.173], [1.159, 10.023, 8.467], [0.589, 2.593, 7.83], [4.657, 9.932, 8.381]]}}, "structure_relaxed_by_dft": {"cubic_cell_side_angstrom": 11.337, "positions_angstrom": {"Hf": [[7.925, 6.119, 8.556], [5.762, 8.434, 2.401], [8.908, 0.758, 5.471], [3.027, 1.03, 9.673], [8.756, 3.064, 8.174], [5.969, 2.659, 9.71], [9.052, 8.914, 6.844], [2.785, 4.416, 10.015], [10.815, 5.926, 6.526], [9.199, 8.479, 3.793], [3.326, 5.559, 1.824], [0.109, 2.697, 4.655], [1.226, 2.512, 1.193], [8.015, 10.913, 9.206], [10.424, 8.013, 9.949], [0.31, 10.207, 4.972], [5.226, 4.994, 4.362], [4.989, 5.01, 7.519], [8.528, 6.977, 0.896], [6.068, 7.752, 5.822], [1.448, 10.304, 0.375], [8.496, 3.958, 5.171]], "O": [[6.809, 4.094, 8.313], [8.97, 4.875, 7.017], [10.043, 6.973, 2.516], [6.231, 10.406, 2.14], [9.233, 9.334, 8.892], [0.389, 4.455, 7.581], [4.265, 6.986, 6.753], [6.483, 3.578, 11.301], [4.685, 1.443, 10.576], [4.08, 5.571, 11.067], [8.806, 11.275, 10.986], [2.65, 10.092, 1.916], [9.987, 7.022, 8.102], [7.172, 1.717, 1.998], [2.204, 10.205, 4.546], [1.424, 2.519, 6.137], [9.875, 7.454, 5.453], [3.398, 5.358, 3.722], [7.616, 8.712, 5.072], [10.554, 4.583, 4.983], [9.549, 8.881, 0.459], [2.639, 3.779, 0.7], [1.233, 2.497, 3.091], [4.157, 0.354, 8.123], [0.851, 8.304, 0.529], [8.086, 5.044, 1.438], [11.17, 9.067, 3.357], [7.629, 1.626, 9.088], [4.174, 8.32, 9.546], [8.772, 10.74, 2.258], [1.208, 0.557, 8.207], [7.746, 7.978, 2.51], [4.251, 7.402, 1.334], [0.893, 5.025, 10.105], [1.908, 0.982, 0.129], [5.403, 9.467, 6.757], [10.546, 2.844, 9.352], [7.044, 4.054, 3.818], [7.441, 0.392, 4.226], [0.006, 9.63, 6.935], [7.476, 7.746, 7.395], [2.626, 10.361, 9.916], [5.962, 6.307, 9.259], [10.231, 2.066, 6.978], [6.213, 10.173, 9.381], [10.355, 6.287, 11.298], [4.475, 4.04, 5.954], [5.177, 4.39, 2.199], [5.764, 6.93, 3.926], [8.433, 7.175, 10.16], [8.887, 4.601, 9.669], [3.07, 5.719, 8.499], [6.441, 5.696, 6.099], [9.407, 2.453, 4.241], [2.779, 9.269, 7.498], [1.951, 2.708, 9.281], [4.358, 3.59, 8.938], [4.432, 9.104, 3.74], [11.082, 11.031, 1.113], [1.318, 5.794, 1.816], [1.101, 7.909, 8.875], [10.808, 3.328, 0.76], [2.114, 7.9, 3.195], [7.881, 2.48, 6.329], [1.319, 6.82, 6.288], [8.409, 10.967, 7.176], [11.046, 0.714, 4.873], [0.077, 9.942, 9.992], [6.535, 7.706, 0.403], [9.564, 10.086, 5.1]], "Si": [[2.898, 9.355, 3.359], [7.312, 0.17, 2.628], [9.568, 10.502, 0.835]], "Ta": [[6.874, 3.638, 1.803], [2.509, 7.297, 7.584], [10.559, 4.456, 10.632], [5.062, 7.156, 10.704], [0.554, 7.46, 2.161], [1.155, 10.006, 8.45], [0.59, 2.589, 7.812], [4.646, 9.913, 8.329]]}}, "run_times": ["melt and quench on the learned potential PET-MAD-S 1.6 (with VASP's single points, to correct its pressure), 6 runs (96 to 103 atoms): 5,696 to 6,505 s each on 4 vCPUs (AMD EPYC).", "r²SCAN+rVV10 relaxation in VASP, 6 runs (96 to 103 atoms): 286 to 628 s each on 16 vCPUs (AMD EPYC).", "r²SCAN response to a field in VASP, 4 runs (96 to 103 atoms): 1,604 to 3,162 s each on 16 vCPUs (AMD EPYC).", "r²SCAN+rVV10 force constants in VASP, 4 runs (96 to 103 atoms): 616 to 1,574 s each on 16 vCPUs (AMD EPYC).", "r²SCAN+rVV10 elastic constants in VASP, 5 runs (96 to 103 atoms): 809 to 3,695 s each on 16 vCPUs (AMD EPYC, Intel Xeon).", "HSE06 levels in VASP, 4 runs (96 to 103 atoms): 265 to 429 s each on 16 vCPUs (AMD EPYC).", "r²SCAN optical spectrum in VASP, 4 runs (96 to 103 atoms): 784 to 995 s each on 16 vCPUs (AMD EPYC).", "r²SCAN+rVV10 elastic constants in VASP, with no result: 1,272 s on 16 vCPUs (AMD EPYC)."]}